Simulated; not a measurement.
{"formula": "Ca3SiO", "space_group": "Pnma", "property": "Bader charges", "method": {"name": "r²SCAN, with Bader's analysis of the density", "program": "our DFT code", "known_error": "In our tests on over 100 crystals, our DFT code's and VASP's mean charges of an element differed by 0.01 e in the median, and by about 0.3 e at most, in perchlorates, where our DFT code's match a calculation with all the electrons."}, "notes": ["A Bader charge is not an oxidation state: in a salt it's usually smaller, and in an alloy it also counts how the atoms share the space.", "Our own script averages the atoms' charges, and gives any maximum of the density on a bond between two like atoms of a non-metal or metalloid to those atoms."], "caution": "The crystal's structure or ground state is in some doubt; see the notes after the results.", "values": {"mean_charges_e": {"Ca": 1.37, "Si": -2.55, "O": -1.55}, "mean_basin_volumes_Å3": {"Ca": 14.1, "Si": 46.3, "O": 15.2}}, "structure": {"cell": {"a": 6.638, "b": 9.397, "c": 6.656}, "sites": [["Ca", "4c", -0.0017, 0.25, 0.0343], ["Ca", "8d", 0.2362, 0.5176, 0.2638], ["Si", "4c", 0.0056, 0.25, 0.5007], ["O", "4a", 0, 0, 0]], "relaxed_in": "r²SCAN", "starting_structure": "a measured one from the Crystallography Open Database"}, "ground_state": {"method": "r²SCAN", "program": "our DFT code", "energy_above_hull_meV_per_atom": 0, "magnetic_order": "none"}, "notes_on_the_results": {"notes": ["The remaining notes are on the crystal's structure and ground state.", "In r²SCAN, a gap as narrow as this crystal's is often half the real one, or less."]}, "run_times": {"this_property": ["Our DFT code, r²SCAN single point with Bader charges (20 atoms, 96 k-points): 30 s on 4 vCPUs (AMD EPYC)."]}}